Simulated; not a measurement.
{"compound": "Ga2(C4H10N2O2)(iPr)4", "formula": "C16H38Ga2N2O2", "g_per_mol": 429.9, "ligands_with_charges_guessed_from_their_bond_lengths": {"C4H10N2O2": "CN([O-])CCN(C)[O-], bound by 2 N and 2 O to 2 metal atoms", "iPr": "C[CH-]C, bound by 1 C"}, "crystal": "The start is a measured structure (at 163 K, Bösing et al., 2008, doi:10.1039/b718268f; COD 7003669). As it's used here, it's in P-1 and is made of molecules, with 2 C16H38Ga2N2O2 in a primitive cell.", "method": "Plane-wave PAW DFT in VASP 6.6.1, at 520 eV, without spin–orbit coupling. rev-vdW-DF2 relaxed the crystal, with its cell and in its starting symmetry unless a mode at Γ proved clearly unstable, and the free molecule. r²SCAN-D4, r²SCAN+rVV10 and, in all but the dearest crystals, PBE0-D4 are single points on those structures. The compound is taken to stay this crystal and to evaporate whole: melting, other crystal forms, the loss of a ligand and decomposition weren't calculated, so a value doesn't show that it can be sublimed. Each molecule is in a cube that keeps it over 9 Å from its images, with a dipole correction. The crystal's k-mesh is 2×2×2 for its energies, in a primitive cell of 9.4×9.9×13.0 Å, and repeats over at least 10.5 Å for its relaxation. PBE0's exact exchange is cut off at 7 Å in both phases. No larger or smaller molecule was tried in the vapour. Its vibrations weren't calculated, so it has no vapour pressure, and the crystal's stability is untested.", "known_errors": ["In a check against measurements, rev-vdW-DF2 met our marks for enthalpies and temperatures, but missed our mark for changes between like compounds. They're mostly halides, carbonyls, cyclopentadienyls and β-diketonates, with no amide or alkoxide. Some vibrations, single points and gases' shapes were redone after its first scores.", "On 69 measured crystals the enthalpy's mean error was 13% in rev-vdW-DF2, 13% in r²SCAN-D4, 19% in r²SCAN+rVV10 and 11% in PBE0-D4, with biases of +8%, +3%, +17% and +3%. Part of that is the measurements', as two of one compound differ by 13% on average, in the 39 that have several. In rev-vdW-DF2 the change between 92 like pairs was off by 14 kJ/mol (81% of its mean size), with the right sign in 40 of the 53 changes of 10 kJ/mol or more.", "On 29, the kelvins at which a measured pressure is reached were off by 8%, 12%, 8% and 12%, in that order of methods, and the pressures by a mean 1.0, 1.6, 1.0 and 1.7 powers of ten. For the 16 metal-organics, hypothetical packings included, log10 of the calculated pressure over the measured one averaged +1.2, +1.9, +0.1 and +2.4, and 9 M(acac)3's entropies of sublimation were 12 to 20% too high, which r²SCAN+rVV10's high enthalpies offset.", "Hypothetical packings were off by 24% in 25 enthalpies and 15% in 6 temperatures, in rev-vdW-DF2. The worst temperature, ZrBr4's, was off by -44%.", "A second DFT program, our DFT code, repeated 44 early crystals' static energies on the same structures. It differed by a mean 1.5% in r²SCAN+rVV10, but was always lower in rev-vdW-DF2: by 4 to 7% for compounds with carbon, and by up to 18% for halides.", "In small crystals, 680 eV (six tested) or finer grids (five) moved the static energies by 0.6% at most. Another 3 Å on the least vacuum and the mesh's least repeat (eleven) moved them by up to 0.3%, or 2% in SbI3. A larger cell for the vibrations moved six crystals' entropies by up to 1.6%, and their lowest optical modes by up to 7%, but in 39 whose first cell had forces of over 0.04 eV/Å it moved the entropy by up to 6%, and in 17 of those a low mode by 10 to 58%. ", "For a random 30 early molecules of over 35 atoms, a longer search of the gas's shapes, from another seed, gained at most 0.6 kJ/mol (0.3% of the static energy). "], "spin": {"net_unpaired_electrons": "0", "about": "No other spin of the crystal's own molecule was calculated."}, "sublimation": [{"change": "Ga2(C4H10N2O2)(iPr)4, crystal → Ga2(C4H10N2O2)(iPr)4, gas", "static_energy_kJ_per_mol": {"rev-vdW-DF2": 133.1, "r²SCAN-D4": 124.7, "r²SCAN+rVV10": 139.2, "PBE0-D4": 120.3, "range": "18.9 kJ/mol, 15% of their mean size"}, "enthalpy_at_298_K_kJ_per_mol_guessed_as_2RT_less": {"rev-vdW-DF2": 128.2, "r²SCAN-D4": 119.8, "r²SCAN+rVV10": 134.3, "PBE0-D4": 115.4, "range": "18.9 kJ/mol, 15% of their mean size"}}], "parts_of_the_first_static_energy_kJ_per_mol": {"parting_the_rigid_molecules_in_rev-vdW-DF2": 137.5, "their_relaxing_in_the_gas_in_rev-vdW-DF2": -4.3, "the_D4_term_of_r²SCAN-D4": 79.1, "the_D4_term_of_PBE0-D4": 124.2}, "in_rev-vdW-DF2": {"mean_bonds_Å": {"measured": {"Ga–O": 1.905, "Ga–C": 1.984, "Ga–N": 2.06}, "relaxed_crystal": {"Ga–O": 1.945, "Ga–C": 2.001, "Ga–N": 2.094}, "gas": {"Ga–O": 1.941, "Ga–C": 1.999, "Ga–N": 2.109}}, "crystal": {"density_g_per_cm3": 1.36, "short_contacts_between_molecules_Å": {"H···H": 2.14, "O···H": 2.45, "C···H": 2.73}, "space_group": "P-1", "hall_symbol": "-P 1", "cell_Å_and_degrees": [9.354, 9.893, 12.983, 104.248, 108.828, 101.548], "fractional_sites": "Ga 0.9190 0.8365 0.6997; Ga 0.6893 0.5958 0.8069; O 0.7579 0.6464 0.6162; O 0.8733 0.7689 0.8935; N 0.9982 0.7835 0.8509; N 0.7629 0.5362 0.6710; C 0.6721 0.9642 0.6073; C 0.9140 0.1402 0.7800; C 0.2236 0.9938 0.6961; C 0.0326 0.7908 0.5123; C 0.5749 0.3101 0.8374; C 0.7161 0.5366 0.0150; C 0.3441 0.5367 0.6935; C 0.4973 0.7840 0.8499; C 0.1360 0.9000 0.9451; C 0.6540 0.3980 0.5796; C 0.0383 0.6439 0.8290; C 0.9268 0.5260 0.7129; C 0.8031 0.9827 0.7219; C 0.0971 0.8436 0.6446; C 0.7093 0.4555 0.8954; C 0.5000 0.6627 0.7513; H 0.5894 0.8520 0.5667; H 0.7210 0.9880 0.5445; H 0.6014 0.0396 0.6200; H 0.8469 0.2189 0.7937; H 0.9774 0.1716 0.7268; H 0.0038 0.1571 0.8654; H 0.3237 0.9899 0.6686; H 0.2744 0.0353 0.7914; H 0.1751 0.0773 0.6676; H 0.1298 0.7901 0.4812; H 0.9706 0.8636 0.4773; H 0.9477 0.6795 0.4736; H 0.5890 0.2385 0.8914; H 0.5688 0.2470 0.7524; H 0.4580 0.3270 0.8237; H 0.7130 0.4635 0.0670; H 0.6140 0.5786 0.0084; H 0.8242 0.6308 0.0643; H 0.2416 0.5763 0.6590; H 0.3212 0.4843 0.7549; H 0.3413 0.4506 0.6198; H 0.3994 0.8298 0.8182; H 0.6084 0.8756 0.8904; H 0.4810 0.7434 0.9187; H 0.1036 0.0008 0.9676; H 0.2341 0.9193 0.9160; H 0.1724 0.8655 0.0218; H 0.6971 0.3725 0.5096; H 0.5356 0.4107 0.5447; H 0.6485 0.3093 0.6168; H 0.0393 0.6062 0.9025; H 0.1593 0.6687 0.8307; H 0.9704 0.5313 0.6440; H 0.9207 0.4177 0.7228; H 0.7469 0.9549 0.7801; H 0.1541 0.7643 0.6737; H 0.8235 0.4325 0.9065; H 0.5180 0.7105 0.6862"}, "gas": {"Ga2(C4H10N2O2)(iPr)4": {"search": "The learned potential OrbMol-v2 relaxed 48 shaken starts, with any groups turned, and no other isomer tried. DFT relaxed the shape that it has in the crystal's start, and the potential's lowest. The first ended lower, by 4.1 kJ/mol.", "ligand_atoms_at_bonding_distance": "Ga has 2 C and 1 N and 1 O (×2)", "dipole_D": 4.21, "structure_Å": "Ga -0.847 -1.435 -0.844; Ga 0.966 1.408 0.756; O -0.927 0.465 -1.233; O 0.782 -0.433 1.340; N -0.502 -1.061 1.202; N -0.948 1.380 -0.127; C 0.947 -1.656 -3.104; C 0.985 -3.654 -1.558; C -2.789 -3.686 -0.849; C -3.345 -1.698 -2.299; C 1.104 4.058 2.098; C 1.760 2.048 3.474; C 2.702 2.840 -1.175; C 3.574 0.658 -0.248; C -0.401 -2.303 1.989; C -1.310 2.680 -0.721; C -1.545 -0.175 1.781; C -1.992 0.956 0.841; C 0.832 -2.132 -1.650; C -2.717 -2.160 -0.978; C 0.821 2.579 2.383; C 2.329 1.435 -0.693; H 0.854 -0.562 -3.189; H 0.163 -2.106 -3.738; H 1.921 -1.947 -3.542; H 1.953 -3.982 -1.982; H 0.194 -4.176 -2.124; H 0.943 -4.025 -0.521; H -3.834 -4.045 -0.907; H -2.369 -4.058 0.100; H -2.235 -4.181 -1.664; H -4.398 -2.029 -2.383; H -2.807 -2.122 -3.164; H -3.323 -0.602 -2.406; H 0.995 4.672 3.012; H 0.432 4.485 1.335; H 2.136 4.203 1.737; H 1.665 2.632 4.409; H 2.816 2.120 3.158; H 1.562 0.991 3.711; H 3.430 2.794 -2.007; H 3.173 3.433 -0.371; H 1.832 3.412 -1.536; H 4.306 0.573 -1.074; H 3.328 -0.361 0.089; H 4.090 1.167 0.585; H 0.439 -2.887 1.593; H -1.337 -2.873 1.892; H -0.205 -2.058 3.047; H -2.309 2.613 -1.183; H -0.570 2.916 -1.496; H -1.298 3.454 0.061; H -1.130 0.222 2.724; H -2.424 -0.795 2.020; H -2.872 0.661 0.243; H -2.263 1.829 1.455; H 1.637 -1.659 -1.059; H -3.299 -1.713 -0.147; H -0.220 2.490 2.755; H 1.852 0.889 -1.527"}}}, "run_times": ["r²SCAN single point on a molecule, to choose its spin, in VASP (60 atoms): 123 s on 16 vCPUs (AMD EPYC).", "rev-vdW-DF2 relaxation of a crystal and its cell in VASP (120 atoms): 915 s on 16 vCPUs (Intel Xeon).", "single points on a crystal, up to r²SCAN+rVV10, in VASP (120 atoms): 990 s on 16 vCPUs (AMD EPYC).", "single points on a crystal, up to PBE0, in VASP (120 atoms): 6,115 s on 32 vCPUs (AMD EPYC).", "rev-vdW-DF2 single point on a molecule in its crystal's shape, in VASP (60 atoms): 165 s on 16 vCPUs (Intel Xeon).", "a search of a molecule's shapes, with the learned potential OrbMol-v2 (60 atoms): 274 s on 8 vCPUs (Intel Xeon).", "rev-vdW-DF2 relaxation of a molecule in VASP, 2 runs (60 atoms): 601 to 1,035 s each on 16 vCPUs (Intel Xeon).", "single points on a molecule, up to r²SCAN+rVV10, in VASP (60 atoms): 805 s on 16 vCPUs (AMD EPYC).", "single points on a molecule, up to PBE0, in VASP (60 atoms): 772 s on 16 vCPUs (AMD EPYC)."]}